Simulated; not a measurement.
{"film": "amorphous InGaZnO₄ (cooled at 3 K/ps)", "defect": "an oxygen vacancy", "method": "Plane-wave PAW DFT in VASP 6.6.1, with the potentials In_d, Ga_d_GW, Zn, O and H, at 450 eV, in a periodic amorphous cell of about 72 metal atoms, made self-consistent at the one k-point (¼, ¼, ¼). Each run begins with a rough one in PBEsol, which in a charged cell gives a BRMIX warning, as it starts from neutral atoms. Every run is a single point at a structure that r²SCAN relaxed in our DFT code, in a cell that a learned potential had quenched. A defect's structure is a minimum from a search about one site. It needn't be the lowest there, nor its charge the stable one. The cell has one defect for about 100 O, and a uniform background cancels any charge. Its O are matched to the perfect film's by the least movement, which also names any vacant site, and a distance from the defect is from the nearest of that site and its H. r²SCAN and LAK are meta-GGAs, and HSE06 is a screened hybrid. A quadrupole coupling, as NMR sees it, is C_Q = eQV_zz/h, where V_zz is the largest principal value in size of the electric field gradient at the nucleus, with the atoms at rest and no spin. η is that tensor's asymmetry, from 0 to 1, and near 1 the sign of C_Q means little. Q is 2.85783 for ²H, −25.58 for ¹⁷O, 772 for ¹¹⁵In, 107 for ⁷¹Ga and 122 for ⁶⁷Zn, in mb (Pyykkö, Mol. Phys. 116, 1328, 2018), the last good to 8%. The cores are frozen, so their polarisation is left out. The atoms described are any H, any hydroxyl's O, the nearest metal to any H on metal and, where electrons are trapped, the nearby metal or pair of metals whose spheres gain most s electrons in r²SCAN. Beside an H, those must also match the metals that hold the electrons in our DFT code. If that leaves no O or no metal, the most changed one is added, which is that within 4 Å whose 1s level the defect moves most, up or down. In, Ga and Zn count as bonded to O within 2.65, 2.35 and 2.5 Å, and to H within 2.45, 2.2 and 2.25, and H to O within 1.3.", "film's_making": "The film is modelled by 8 cubic, periodic and stoichiometric cells of 168 atoms, with no surface and no hydrogen of their own. A learned potential cooled each from a melt, at 3 K/ps from 1,900 to 700 K, at no pressure. r²SCAN relaxed the cells to zero pressure, though a cube keeps a shear stress of about 1 GPa, and aged them: it put a vacancy (neutral, and +2) or a proton at each O, or a hydride beside each metal atom, relaxed, undid that and relaxed again, and kept any form that was over 0.04 eV lower with no O–O or metal–metal bond. A wider search can still find lower ones. A sputtered or ALD film isn't made so, and its structure may differ.", "known_errors": "Against PySCF's r²SCAN with all electrons in 11 small molecules, the gradients at In, Ga and Zn were on average 10 to 12% too small with the usual potentials, and 2 to 4% with semicore ones, which free the next s and p shells. With either they were about 4% too small at O, and 3% too large at H. In four cells of amorphous InGaZnO₄, semicore potentials raised In's by 10%, Ga's by 9% and Zn's by 4%. No value here is corrected for that. In five defects' cells with the usual potentials, a cutoff of 600 eV or four k-points moved an element's in r²SCAN by under 1% on average. No larger cell was tried, and no second code has repeated a film.", "lab_check": "Against seven measured couplings of Zn, Ga and O in crystalline oxides and hydroxides, r²SCAN's median miss was 20%, which misses our bar of 15%, LAK's 20% and HSE06's 18%. r²SCAN's were 20 to 26% too small at three Ga, 43% at the one Zn, and up to 17% too large at three O. With semicore potentials, which we tried afterwards, its median miss was 18%. We found none at In or H, or in a film.", "series": "Quadrupole couplings: oxygen vacancies in amorphous InGaZnO₄ (cooled at 3 K/ps)", "cell": {"name": "cell 6, site 91", "atoms_with_no_defect": "In24 Ga24 Zn24 O96", "side_Å": 12.9, "film's_density_g/cm³": 5.88}, "charge": "+2", "metals_about_the_vacant_site_in_the_perfect_film": "In2GaZn", "atoms_within_4_Å_of_the_defect_or_described_below,_by_their_numbers_in_this_cell,_xyz_in_Å": "the vacant site: 0.00 0.00 0.00; O 103: -0.57 -1.32 -1.49; Zn 53: -1.86 -1.29 0.03; Ga 24: 1.53 1.70 0.42; In 0: 1.29 -0.64 -1.88; In 8: -0.32 -0.22 2.36; O 130: -2.21 0.12 1.31; O 91: 0.18 2.53 -0.53; O 110: 0.49 1.63 2.00; O 100: 2.54 0.54 -0.58; O 142: 1.69 -1.06 2.01; O 101: -0.74 -2.21 1.74; O 92: 2.36 -2.12 -1.01; O 135: 1.69 1.02 -3.04; Zn 71: 0.73 2.76 -2.35; Zn 50: 1.15 -2.99 1.87; In 6: 3.52 -1.15 0.41; Zn 69: -3.52 1.33 0.48; O 157: -2.43 -3.03 -0.65; In 7: -0.77 -3.39 -1.88", "nuclei": [{"nucleus": "¹⁷O of atom 100", "is": "the most changed O within 4 Å", "neighbours_(and_how_many_O_each_metal_has)": "Ga at 1.84 Å (4 O), In at 2.16 Å (4 O), In at 2.19 Å (6 O), In at 2.44 Å (6 O)", "from_the_defect_Å": 2.66, "in_the_perfect_film": "Ga at 1.96 Å (5 O), In at 2.16 Å (6 O), In at 2.21 Å (6 O), In at 2.26 Å (5 O)", "moved_from_there_Å": 0.2, "in_the_perfect_film_in_r²SCAN": {"C_Q_MHz": 3.54, "η": 0.37}, "C_Q_MHz": {"r²SCAN": -3.09, "LAK": -3.07, "HSE06": -3.07}, "η": {"r²SCAN": 0.15, "LAK": 0.14, "HSE06": 0.14}}, {"nucleus": "¹¹⁵In of atom 0", "is": "the most changed metal within 4 Å", "neighbours": "O at 2.02, 2.02, 2.07 and 2.16 Å; nearest metal Ga at 2.99 Å", "from_the_defect_Å": 2.36, "in_the_perfect_film": "O at 2.04, 2.06, 2.09, 2.10 and 2.26 Å; nearest metal Ga at 2.95 Å", "moved_from_there_Å": 0.29, "in_the_perfect_film_in_r²SCAN": {"C_Q_MHz": 102, "η": 0.84}, "C_Q_MHz": {"r²SCAN": 440, "LAK": 435, "HSE06": 464}, "η": {"r²SCAN": 0.27, "LAK": 0.26, "HSE06": 0.26}}], "other_atoms_within_4_Å": {"columns": "the atom (and its neighbours), its distance from the defect in Å, C_Q in MHz in the perfect film in r²SCAN, the same here in r²SCAN, LAK and HSE06, and η here in r²SCAN", "rows": ["O 103 (In2Zn, was In3) 2.07 4.56 4.74 4.35 5.01 0.42", "Zn 53 (4 O) 2.27 -26.9 -28.5 -29.0 -29.9 0.62", "Ga 24 (4 O, was 5 O) 2.32 13.1 27.1 27.2 28.1 0.38", "In 8 (5 O, was 6 O) 2.40 -150 -170 -168 -176 0.55", "O 130 (InZn3) 2.57 3.49 3.52 3.31 3.65 0.31", "O 91 (InGaZn) 2.59 5.92 5.16 4.79 5.37 0.26", "O 110 (In2Ga, was In3Ga) 2.63 1.33 3.50 3.31 3.65 0.07", "O 142 (In3Zn) 2.83 1.75 -1.87 -1.80 -1.94 0.85", "O 101 (InGaZn2) 2.91 -2.28 -2.48 -2.39 -2.58 0.66", "O 92 (In2Zn) 3.33 3.54 3.82 3.48 4.09 0.46", "O 135 (In2GaZn) 3.62 1.85 1.50 1.40 1.65 0.91", "Zn 71 (4 O) 3.70 25.3 28.7 29.1 29.3 0.72", "Zn 50 (5 O) 3.71 -11.4 -14.6 -14.9 -15.0 0.54", "In 6 (6 O) 3.73 -249 -269 -269 -285 0.58", "Zn 69 (5 O) 3.79 -33.0 -34.3 -34.8 -35.8 0.74", "O 157 (In2Zn2) 3.94 2.35 -1.40 -1.38 -1.46 0.54", "In 7 (5 O) 3.95 317 208 205 223 0.95"]}, "run_times": ["r²SCAN ground state, with core levels and field gradients, in VASP, 2 runs (167 to 168 atoms): 732 to 799 s each on 16 vCPUs (AMD EPYC).", "LAK ground state, with core levels and field gradients, in VASP (167 atoms): 589 s on 16 vCPUs (AMD EPYC).", "HSE06 ground state, with core levels and field gradients, in VASP (167 atoms): 3,702 s on 16 vCPUs (AMD EPYC)."]}